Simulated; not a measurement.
{"material": "amorphous SiO₂/largely crystalline HfO₂ with an oxide layer of 75% In and 25% Ti", "family": "dipole layers between amorphous silica and largely crystalline hafnia", "design": {"dopant": "In", "codopant": "Ti", "share": 25}, "added_cations_1e14_per_cm2": {"In": 5.44, "Ti": 1.81}, "method": "Learned potentials made this structure. NEP89 quenched the two films, and PET-MAD relaxed them, and then, with every mass set to 25 u, melted the middle of the stack at 5000 K, held it at 3200 K for 4.5 ps, cooled it to 1400 K in 9 ps and then to 100 K, and relaxed it. r²SCAN at 500 eV (PAW, Γ point, dipole correction) then relaxed it for up to 12 steps, towards 0.12 eV/Å. Atoms tagged 0 stayed where the potentials put them, and those tagged 2 moved as one body. The undoped stacks' and crystalline oxides' values were calculated beforehand in the DFT code, with the same PAW files. A threshold shift is the vacuum step of a blank, which is the same stack with a layer of HfO₂, less this stack's.", "check_against_measurements": "This method missed its check: for six elements, differences between mean shifts were 0.32 V off, where 0.25 was allowed and predicting no change gives 0.44. That supports a large change's direction, and not its size. The other quantities are unchecked. No measured shift was compared for In. Measured with Ti alone, in other stacks: about +0.25 V for 1 nm of its oxide (Maeng et al., Applied Physics Letters 96, 082905, 2010).", "limits": "There is no silicon channel, gate metal or fixed charge, and the layer was put at the interface by hand. The potentials have no explicit long-range electrostatics. PET-MAD's energies favour large dipoles more than r²SCAN's do, so it probably exaggerates differences between layers. The slab's free faces can set its gap. The melt's height is fixed by an assumed volume for each oxide, which the added thickness mostly repeats.", "note": "This is one small glass. Its step scatters from glass to glass by 0.6 to 1.2 V, depending on the layer, so only the mean of many is a prediction. A state's shares are as the DFT code divides it among the atoms, and another division would give other shares.", "zero_of_the_shifts": "The blank only adds HfO₂ to HfO₂, which should shift nothing, yet its vacuum step lies 0.26 ± 0.05 V from that of the stack with no layer, for an unknown cause. So the zero of these shifts is unsure by about that much, and those from the blank were mostly more negative than the measured ones. This layer's mean shift is negative from the blank and positive from the stack with no layer, so the calculation doesn't show which way it moves a threshold.", "threshold_shift_of_all_cells_V": {"mean": -0.043, "standard_error": 0.065, "cells": 127, "mean_from_the_stack_with_no_layer": 0.22}, "r2SCAN": {"vacuum_step_hafnia_less_silica_eV": -1.771, "slab_gap_eV": 2.625, "highest_filled_state_shares": {"O": 0.95, "Si": 0.02, "Hf": 0.01, "In": 0.02, "Ti": 0.0}, "lowest_empty_state_shares": {"O": 0.5, "Si": 0.01, "Hf": 0.05, "In": 0.39, "Ti": 0.05}, "threshold_shift_V": 0.091, "largest_force_left_eV_per_angstrom": 0.098, "dopants": {"In": {"effective_coordination_number": 5.27, "oxygen_bond_angstrom": 2.165, "share_of_its_oxygens_on_Si": 0.27, "share_of_its_oxygens_on_Hf": 0.69}, "Ti": {"effective_coordination_number": 3.94, "oxygen_bond_angstrom": 1.835, "share_of_its_oxygens_on_Si": 0.22, "share_of_its_oxygens_on_Hf": 0.78}}, "Si_O_Si_bridges": 43, "oxygens_on_one_Si": 10, "O_O_bonds": 0}, "structure_from_the_learned_potentials": {"cell_angstrom": [10.5, 10.5, 29.0], "elements": "O O Si O O Si O Si Si O O O Si O O O O O O O O O O Si O O O O O Si Si O Si Si O O O O Si O O O O Si Si O Si Si Si O O Si Si O Si O O O Si O O O Si O Si O O Si O O O Si O O Hf O O O Hf O Hf O O O O O O Hf O O Hf O O O O O Hf O Hf O Hf O Hf O Hf Hf O Hf Hf Hf O Hf O O Hf O O Hf O Hf O Hf O O O O O O O O Hf Hf O Hf O O O O Hf O Hf O O O O In O In In O O In O O O O O Ti O In In O O O Ti", "tags": "101110010000011110111100011001100101111000100010100000101101001000011010121221211211122112111121122211222212222121212122112212211112111222211212111111111111111111111", "positions_angstrom": [[6.464, 7.128, 11.079], [4.267, 9.809, 8.718], [1.984, 2.968, 10.415], [10.067, 2.904, 13.705], [0.765, 2.396, 11.327], [1.011, 0.326, 6.671], [6.202, 9.382, 6.798], [7.77, 0.25, 11.948], [4.406, 6.244, 7.14], [1.91, 1.123, 5.57], [3.037, 5.492, 7.53], [6.726, 3.792, 5.11], [10.164, 8.204, 6.558], [1.161, 6.471, 9.984], [9.294, 0.847, 12.182], [4.777, 9.064, 11.378], [8.727, 3.298, 11.447], [7.624, 4.59, 7.528], [2.404, 9.802, 10.551], [6.955, 0.191, 13.314], [2.544, 4.309, 11.217], [2.813, 1.661, 9.792], [8.337, 10.475, 7.788], [10.288, 6.881, 9.1], [7.386, 8.302, 8.837], [1.53, 3.77, 9.09], [7.965, 9.309, 11.226], [5.408, 3.419, 7.392], [9.9, 5.67, 8.094], [3.433, 9.911, 11.811], [4.959, 7.475, 11.64], [10.489, 1.35, 7.376], [3.357, 1.663, 6.096], [2.241, 5.953, 11.149], [8.288, 2.269, 6.457], [1.679, 6.423, 12.609], [3.744, 6.622, 10.95], [2.646, 4.91, 14.846], [7.718, 7.953, 10.379], [9.252, 4.658, 5.606], [2.946, 2.609, 7.377], [0.332, 9.541, 5.945], [4.795, 7.329, 13.304], [2.288, 4.052, 7.706], [7.985, 3.82, 6.138], [8.599, 2.178, 9.092], [7.699, 2.669, 10.333], [4.647, 9.438, 7.177], [2.847, 0.092, 9.207], [0.233, 6.815, 5.923], [1.908, 10.267, 7.895], [6.268, 4.406, 8.381], [8.918, 1.454, 7.695], [4.84, 5.424, 5.774], [3.683, 3.678, 15.234], [10.433, 8.205, 8.172], [2.821, 9.068, 13.069], [6.593, 3.76, 9.825], [7.622, 9.087, 7.452], [9.101, 7.088, 10.23], [4.16, 0.255, 6.324], [5.475, 5.844, 8.348], [9.882, 2.354, 12.152], [4.175, 7.852, 6.93], [10.364, 5.351, 6.562], [8.543, 8.26, 6.399], [1.026, 4.237, 6.705], [3.896, 8.445, 14.127], [5.938, 2.322, 18.085], [4.233, 2.712, 5.18], [7.011, 1.349, 10.968], [5.255, 3.833, 5.795], [8.253, 7.735, 19.66], [6.705, 0.711, 23.829], [7.019, 2.51, 19.821], [6.708, 4.211, 23.839], [1.453, 0.709, 23.83], [9.194, 1.242, 16.347], [2.749, 9.452, 23.461], [6.265, 0.917, 15.817], [9.725, 4.272, 18.481], [9.475, 2.459, 22.07], [8.446, 2.555, 18.285], [8.227, 9.468, 17.717], [8.317, 5.819, 17.724], [9.146, 7.711, 23.882], [6.753, 5.958, 21.878], [4.268, 4.27, 18.571], [5.584, 0.772, 20.206], [6.75, 9.461, 21.872], [1.806, 6.118, 19.762], [0.455, 7.766, 20.258], [2.783, 4.259, 19.992], [4.773, 9.612, 14.813], [6.754, 2.468, 21.876], [0.515, 2.276, 18.16], [1.456, 6.401, 14.545], [1.501, 5.955, 21.878], [2.752, 2.455, 23.464], [6.705, 7.712, 23.831], [7.034, 9.376, 19.702], [0.316, 0.679, 20.169], [8.001, 9.458, 23.456], [4.221, 9.454, 22.07], [0.087, 0.709, 22.356], [8.002, 2.457, 23.46], [5.733, 7.73, 20.191], [8.002, 5.958, 23.463], [2.75, 5.953, 23.465], [0.087, 7.708, 22.357], [3.895, 7.705, 23.888], [4.323, 0.72, 18.607], [3.9, 4.203, 23.89], [7.572, 4.017, 15.456], [5.336, 7.705, 22.36], [2.853, 7.854, 15.265], [4.224, 5.956, 22.077], [9.578, 0.634, 18.398], [1.453, 7.705, 23.833], [0.09, 4.208, 22.36], [3.187, 5.971, 18.188], [1.68, 9.401, 19.78], [9.146, 0.706, 23.881], [9.473, 9.459, 22.064], [8.165, 4.322, 19.928], [3.894, 0.7, 23.883], [1.504, 2.465, 21.876], [0.359, 5.95, 18.374], [0.3, 4.031, 20.179], [2.887, 0.611, 19.993], [7.147, 6.063, 19.796], [5.341, 4.208, 22.364], [0.489, 7.678, 16.138], [1.771, 2.437, 19.783], [3.039, 9.552, 17.822], [4.226, 2.458, 22.076], [1.5, 9.456, 21.874], [9.149, 4.206, 23.884], [5.335, 0.706, 22.358], [0.426, 9.501, 18.089], [7.448, 2.253, 16.516], [1.457, 4.208, 23.838], [8.121, 0.621, 19.824], [9.474, 5.958, 22.074], [10.208, 3.929, 16.344], [5.152, 1.089, 13.835], [9.989, 5.804, 14.337], [6.466, 9.424, 16.189], [6.484, 5.583, 16.428], [4.75, 3.081, 14.188], [2.715, 2.479, 15.717], [0.774, 2.011, 15.975], [2.954, 7.842, 19.869], [5.764, 5.762, 18.399], [3.829, 0.874, 12.293], [5.553, 4.019, 20.218], [5.614, 9.589, 18.203], [1.681, 9.103, 16.466], [3.319, 2.449, 18.346], [4.454, 7.671, 18.318], [9.611, 7.645, 17.897], [4.669, 4.318, 16.455], [5.814, 7.504, 16.423], [1.252, 0.007, 15.604], [9.385, 4.252, 14.795]]}, "structure_after_r2SCAN": {"cell_angstrom": [10.5, 10.5, 29.0], "elements": "O O Si O O Si O Si Si O O O Si O O O O O O O O O O Si O O O O O Si Si O Si Si O O O O Si O O O O Si Si O Si Si Si O O Si Si O Si O O O Si O O O Si O Si O O Si O O O Si O O Hf O O O Hf O Hf O O O O O O Hf O O Hf O O O O O Hf O Hf O Hf O Hf O Hf Hf O Hf Hf Hf O Hf O O Hf O O Hf O Hf O Hf O O O O O O O O Hf Hf O Hf O O O O Hf O Hf O O O O In O In In O O In O O O O O Ti O In In O O O Ti", "tags": "101110010000011110111100011001100101111000100010100000101101001000011010121221211211122112111121122211222212222121212122112212211112111222211212111111111111111111111", "positions_angstrom": [[6.477, 6.88, 10.918], [4.267, 9.809, 8.718], [1.999, 2.861, 10.346], [10.213, 2.409, 13.586], [0.749, 2.228, 11.152], [1.011, 0.326, 6.671], [6.202, 9.382, 6.798], [7.746, 0.139, 11.89], [4.406, 6.244, 7.14], [1.91, 1.123, 5.57], [3.037, 5.492, 7.53], [6.726, 3.792, 5.11], [10.164, 8.204, 6.558], [1.147, 6.398, 9.941], [9.328, 0.583, 11.901], [4.767, 8.786, 11.259], [8.706, 3.099, 11.505], [7.624, 4.59, 7.528], [2.378, 9.667, 10.486], [7.115, 0.28, 13.357], [2.542, 4.159, 11.193], [2.872, 1.588, 9.778], [8.337, 10.475, 7.788], [10.288, 6.881, 9.1], [7.386, 8.302, 8.837], [1.523, 3.724, 9.072], [7.76, 9.132, 11.32], [5.408, 3.419, 7.392], [9.9, 5.67, 8.094], [3.428, 9.621, 11.727], [4.957, 7.186, 11.438], [10.489, 1.35, 7.376], [3.357, 1.663, 6.096], [2.236, 5.798, 11.039], [8.288, 2.269, 6.457], [1.715, 6.236, 12.514], [3.725, 6.414, 10.706], [2.655, 4.439, 14.643], [7.681, 7.847, 10.348], [9.252, 4.658, 5.606], [2.946, 2.609, 7.377], [0.332, 9.541, 5.945], [4.776, 6.884, 13.06], [2.288, 4.052, 7.706], [7.985, 3.82, 6.138], [8.599, 2.178, 9.092], [7.658, 2.585, 10.331], [4.647, 9.438, 7.177], [2.849, 0.035, 9.201], [0.233, 6.815, 5.923], [1.908, 10.267, 7.895], [6.268, 4.406, 8.381], [8.918, 1.454, 7.695], [4.84, 5.424, 5.774], [3.715, 3.218, 14.963], [10.433, 8.205, 8.172], [2.84, 8.714, 12.942], [6.593, 3.721, 9.824], [7.622, 9.087, 7.452], [9.114, 7.077, 10.232], [4.16, 0.255, 6.324], [5.475, 5.844, 8.348], [9.909, 2.078, 12.0], [4.175, 7.852, 6.93], [10.364, 5.351, 6.562], [8.543, 8.26, 6.399], [1.026, 4.237, 6.705], [3.922, 7.989, 13.921], [5.994, 1.917, 17.862], [4.233, 2.712, 5.18], [6.978, 1.222, 10.895], [5.255, 3.833, 5.795], [8.344, 7.128, 19.362], [6.848, 0.09, 23.537], [7.137, 1.924, 19.535], [6.851, 3.589, 23.547], [1.597, 0.088, 23.537], [9.215, 0.658, 16.02], [2.892, 8.83, 23.168], [6.068, 0.355, 15.89], [9.813, 3.659, 18.196], [9.618, 1.837, 21.778], [8.506, 1.967, 17.952], [8.284, 8.856, 17.387], [8.389, 5.199, 17.443], [9.289, 7.089, 23.589], [6.896, 5.336, 21.585], [4.393, 3.615, 18.316], [5.714, 0.176, 19.891], [6.893, 8.839, 21.58], [1.906, 5.476, 19.461], [0.574, 7.154, 19.968], [2.912, 3.615, 19.726], [4.913, 9.1, 14.539], [6.897, 1.846, 21.583], [0.586, 1.67, 17.829], [1.461, 5.937, 14.406], [1.645, 5.334, 21.585], [2.895, 1.833, 23.171], [6.849, 7.09, 23.538], [7.123, 8.763, 19.425], [0.433, 0.089, 19.863], [8.144, 8.836, 23.163], [4.365, 8.832, 21.778], [0.231, 0.087, 22.063], [8.145, 1.835, 23.167], [5.846, 7.096, 19.922], [8.145, 5.336, 23.17], [2.893, 5.331, 23.172], [0.23, 7.086, 22.064], [4.038, 7.083, 23.595], [4.436, 0.133, 18.292], [4.043, 3.582, 23.597], [7.609, 3.438, 15.194], [5.479, 7.084, 22.067], [2.914, 7.378, 15.071], [4.367, 5.334, 21.784], [9.671, 0.048, 18.063], [1.596, 7.083, 23.54], [0.234, 3.587, 22.068], [3.276, 5.322, 17.925], [1.785, 8.801, 19.491], [9.289, 0.084, 23.588], [9.616, 8.838, 21.772], [8.298, 3.71, 19.658], [4.037, 0.078, 23.59], [1.647, 1.843, 21.584], [0.442, 5.337, 18.091], [0.431, 3.414, 19.874], [3.019, -0.001, 19.699], [7.24, 5.432, 19.507], [5.484, 3.586, 22.071], [0.535, 7.153, 15.905], [1.868, 1.809, 19.47], [3.088, 9.046, 17.517], [4.369, 1.836, 21.784], [1.643, 8.834, 21.581], [9.292, 3.584, 23.591], [5.478, 0.084, 22.065], [0.481, 8.9, 17.829], [7.481, 1.653, 16.209], [1.6, 3.586, 23.546], [8.23, 0.01, 19.481], [9.617, 5.336, 21.781], [10.29, 3.404, 16.086], [5.125, 0.708, 13.798], [10.008, 5.319, 14.113], [6.542, 8.828, 15.968], [6.514, 4.995, 16.133], [4.836, 2.741, 13.913], [2.784, 1.938, 15.329], [0.821, 1.51, 15.598], [3.048, 7.241, 19.521], [5.848, 5.163, 18.114], [3.829, 0.558, 12.253], [5.704, 3.467, 19.964], [5.662, 8.918, 17.971], [1.732, 8.608, 16.227], [3.377, 1.829, 18.021], [4.548, 7.02, 18.014], [9.678, 7.025, 17.622], [4.693, 3.768, 16.21], [5.825, 6.904, 16.087], [1.286, -0.503, 15.352], [9.412, 3.771, 14.588]]}, "run_times": ["melt and quench of 2 cells with the learned potential PET-MAD, 64 runs (165 atoms): 2,012 to 5,506 s each on 4 vCPUs (AMD EPYC, Intel Xeon).", "r²SCAN relaxation, 127 runs (165 atoms): 102 to 1,129 s each on 16 vCPUs (AMD EPYC, Intel Xeon).", "HSE06 single point, 4 runs (165 atoms): 474 to 1,427 s each on 16 vCPUs (AMD EPYC, Intel Xeon)."]}